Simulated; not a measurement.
{"formula": "Mg4RhPd2Au", "space_group": "R-3m", "property": "optical response and colour of a metal", "method": {"name": "r²SCAN", "program": "dft", "known_error": "In our tests on 21 metals, its reflectance near 633 nm missed the measured one by 4 percentage points in the median, but by 19 to 28 in copper, TiN and AuAl₂, and in an earlier test by 38 in VN."}, "notes": ["The spectrum is that of independent particles, without local fields or spin–orbit coupling. The free electrons' damping isn't calculated, but taken as 0.1 eV. The transitions between bands are smeared by 0.1 eV, and their lifetimes, which would smooth peaks and dips, are left out.", "A reflectance is a flat surface's at normal incidence, and the colour is that of its mirror reflection in daylight. They and ε are means over polarisations. The film is free-standing and has that mean ε, and the sunlight is AM1.5G. The sphere is far smaller than the wavelength, and a value for a range is a mean over photon energy.", "The lowest plasmon is taken as the first energy at which ε₁ rises through zero with an ε₂ under 2, or under 5 if that zero is sharp. The strongest peak of energy loss can lie far higher. Over 8 eV ε₁ often grazes zero, so the plasmon can be many eV wide, and another zero could have counted. Its energy hasn't been tested against measurement."], "values": {"unscreened_plasma_energy_of_free_electrons_eV": 6.54, "least_unscreened_plasma_energy_over_polarisations_eV": 6.41, "polarisation_of_plasmon_and_onset": "none, as they are those of the mean ε", "lowest_plasmon_eV": 13.07, "interband_onset_eV": null, "reflectance_percent": {"450 nm": 54, "550 nm": 63, "633 nm": 67, "650 nm": 68}, "permittivity_at_633_nm": {"ε1": -10, "ε2": 12}, "interband_ε2": {"0.5 eV": 68, "0.75 eV": 19, "1 eV": 13, "1.25 eV": 14, "1.5 eV": 14, "2 eV": 11, "3 eV": 7.6, "5 eV": 3.3}, "plasmonic_quality_−ε1/ε2_at_633_nm": 0.85, "colour_CIELAB": {"L*": 83, "a*": 1, "b*": 8, "C*": 8}, "sunlight_absorbed_by_an_opaque_piece_percent": 28, "daylight_through_a_10_nm_film_percent": 35, "width_of_hyperbolic_range_eV": 0.0, "absorption_of_a_small_sphere_in_water_um2_per_um3": {"400 to 700 nm": 25, "700 to 1350 nm": 4.3}, "mean_interband_ε2_from_800_to_2500_nm": 20}, "structure": {"cell": {"a": 4.469, "c": 21.919}, "sites": [["Mg", "6c", 0, 0, 0.1217], ["Mg", "6c", 0, 0, 0.3722], ["Rh", "3a", 0, 0, 0], ["Pd", "6c", 0, 0, 0.2495], ["Au", "3b", 0, 0, 0.5]], "relaxed_in": "r²SCAN", "starting_structure": "a calculated one from the Alexandria database"}, "ground_state": {"method": "r²SCAN", "program": "dft", "energy_above_hull_meV_per_atom": 24, "magnetic_order": "none"}, "notes_on_the_results": {"notes": ["The free electrons' plasma energy is 6.54 eV (6.6 across c and 6.4 along c). The mean ε₁ first rises through zero at 6.72 eV, but with an ε₂ of 2.6 that is too damped to count as a plasmon. With such a loss a zero counts only if its width is under a fifth of its energy, and this one's width is more than that energy. The lowest zero that is sharp, or has little loss, is the plasmon at 13.07 eV.", "The mean ε₂ of the transitions between bands is already over 1 at 0.3 eV, the lowest energy that is looked at, so no onset is given. A clear window, in which it stays under 1 just above the plasmon, is looked for only where the plasmon lies under 5 eV.", "Between 0.5 and 5 eV, a small sphere of it in water absorbs with its most prominent peak at 4.92 eV, where its cross-section for each volume is 127 μm² per μm³ and ε is −2.0 + 3.3i. The sphere's plasmon needs ε₁ near −3.5 and a small ε₂.", "From 6.61 eV to 6.75 eV, ε₁ is negative for one polarisation and positive for another. But to count as hyperbolic it has to be larger in size than ε₂ in both, and no such range is 0.05 eV wide. Within that stretch it comes nearest at 6.70 eV, where ε is −0.04 + 2.6i across c and 0.05 + 2.7i along c."]}, "run_times": {"this_property": ["r²SCAN single point with independent-particle optics (8 atoms, 500 k-points, 112 bands, k·p interpolation between the k-points): 70 s on 4 vCPUs (AMD EPYC)."]}}